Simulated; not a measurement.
{"formula": "Y3Co4Al12", "space_group": "P6_3/mmc", "property": "optical response and colour of a metal", "method": {"name": "r²SCAN", "program": "dft", "known_error": "In our tests on 21 metals, its reflectance near 633 nm missed the measured one by 4 percentage points in the median, but by 19 to 28 in copper, TiN and AuAl₂, and in an earlier test by 38 in VN."}, "notes": ["The spectrum is that of independent particles, without local fields or spin–orbit coupling. The free electrons' damping isn't calculated, but taken as 0.1 eV. The transitions between bands are smeared by 0.1 eV, and their lifetimes, which would smooth peaks and dips, are left out.", "A reflectance is a flat surface's at normal incidence, and the colour is that of its mirror reflection in daylight. They and ε are means over polarisations. The film is free-standing and has that mean ε, and the sunlight is AM1.5G. The sphere is far smaller than the wavelength, and a value for a range is a mean over photon energy.", "The lowest plasmon is taken as the first energy at which ε₁ rises through zero with an ε₂ under 2, or under 5 if that zero is sharp. The strongest peak of energy loss can lie far higher. Over 8 eV ε₁ often grazes zero, so the plasmon can be many eV wide, and another zero could have counted. Its energy hasn't been tested against measurement."], "structure": {"cell": {"a": 8.608, "c": 9.221}, "sites": [["Y", "6h", 0.1943, 0.3886, 0.25], ["Co", "2a", 0, 0, 0], ["Co", "6g", 0.5, 0, 0], ["Al", "2b", 0, 0, 0.25], ["Al", "4f", "1/3", "2/3", 0.0164], ["Al", "6h", 0.5599, 0.1198, 0.25], ["Al", "12k", 0.1629, 0.3258, 0.5748]], "relaxed_in": "r²SCAN", "starting_structure": "a guess, made by putting other elements into another crystal's structure, and relaxing or resizing it with learned potentials"}, "values": {"unscreened_plasma_energy_of_free_electrons_eV": 2.03, "least_unscreened_plasma_energy_over_polarisations_eV": 1.91, "polarisation_of_plasmon_and_onset": "none, as they are those of the mean ε", "lowest_plasmon_eV": 16.39, "interband_onset_eV": null, "reflectance_percent": {"450 nm": 52, "550 nm": 52, "633 nm": 55, "650 nm": 55}, "permittivity_at_633_nm": {"ε1": 6.2, "ε2": 26}, "interband_ε2": {"0.5 eV": 26, "0.75 eV": 25, "1 eV": 27, "1.25 eV": 30, "1.5 eV": 27, "2 eV": 25, "3 eV": 19, "5 eV": 11}, "colour_CIELAB": {"L*": 78, "a*": 1, "b*": 1, "C*": 1}, "sunlight_absorbed_by_an_opaque_piece_percent": 46, "daylight_through_a_10_nm_film_percent": 19, "width_of_hyperbolic_range_eV": 0.0, "absorption_of_a_small_sphere_in_water_um2_per_um3": {"400 to 700 nm": 11, "700 to 1350 nm": 3.4}, "mean_interband_ε2_from_800_to_2500_nm": 27}, "ground_state": {"method": "r²SCAN", "program": "dft", "energy_above_hull_meV_per_atom": 0, "magnetic_order": "none"}, "notes_on_the_results": {"notes": ["The free electrons' plasma energy is 2.03 eV (2.1 across c and 1.9 along c). The mean ε₁ first rises through zero at 0.31 eV, but with an ε₂ of 39 that is too damped to count as a plasmon. The lowest zero that is sharp, or has little loss, is the plasmon at 16.39 eV.", "Up to 8 eV, the mean ε₂ of the transitions between bands has a local peak of 30 at 1.2 eV. It is already over 1 at 0.3 eV, the lowest energy that is looked at, so no onset is given. A clear window, in which it stays under 1 just above the plasmon, is looked for only where the plasmon lies under 5 eV.", "The absorption of a small sphere of it in water has no strong, clear peak between 0.5 and 5 eV, but rises to 47 μm² per μm³ by 5 eV. The sphere's plasmon needs ε₁ near −3.5 and a small ε₂.", "From 3.36 eV to 3.91 eV, ε₁ is negative for one polarisation and positive for another, and that is the widest of several such stretches. But to count as hyperbolic it has to be larger in size than ε₂ in both, and no such range is 0.05 eV wide. Within that stretch it comes nearest at 3.60 eV, where ε is −2.6 + 17i across c and 3.3 + 18i along c."]}, "run_times": {"this_property": ["r²SCAN single point with independent-particle optics (38 atoms, 5×5×5 k-mesh, 385 bands, k·p interpolation between the k-points): 1.7 min on 16 vCPUs (Intel Xeon)."]}}